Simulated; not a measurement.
{"formula": "HfCuGe", "space_group": "I4/mmm", "property": "shifts of the vibrations at Γ with pressure", "method": {"name": "harmonic modes at Γ, from force constants by perturbation theory in r²SCAN, in cells with 2% less and more volume, with the shape and atoms relaxed", "program": "The DFT code, with our own scripts for the modes and their slopes", "known_error": "In our only test on a metal, Sb, the slope was nearly twice the measured one, while in 14 insulators without moments, half of 62 measured slopes, all under 10 cm⁻¹ per GPa, were met within 0.4."}, "notes": ["A Grüneisen parameter is −d ln ν/d ln V, and a slope is that times the frequency over the bulk modulus, both at zero pressure and 0 K.", "In our tests, two codes' Grüneisen parameters differed by up to 0.15 for lines above 170 cm⁻¹, and mostly by up to 0.4 for those from 90 to 150, and none under 90 was compared. For a line near 90 cm⁻¹ that pressure softens fast, they were −5.9 and −4.4.", "In our tests on 20 non-magnetic metals in r²SCAN, 1.5 times the k-points along each axis changed the highest line's Grüneisen parameter by 3% or less in 18, and by 10 and 14% in the other two.", "The k-points can move a metal's low modes far: in our tests a denser mesh raised one by half in one metal, and made a large imaginary one real in another.", "The values leave out spin–orbit coupling."], "caution": "Some of these results are doubtful; see the notes after them.", "structure": {"cell": {"a": 3.766, "c": 13.452}, "sites": [["Hf", "4e", 0, 0, 0.1692], ["Cu", "4c", 0, 0.5, 0], ["Ge", "4e", 0, 0, 0.3728]], "relaxed_in": "r²SCAN", "starting_structure": "a calculated one from the Materials Project"}, "values": {"highest_mode_slope_cm-1_per_GPa": 3.0, "highest_mode_gruneisen_parameter": 1.86, "least_gruneisen_parameter_of_modes_from_50_cm-1": 1.4, "modes": [{"frequency_cm-1": 94, "symmetry": "Eg", "allowed_in": "Raman", "gruneisen_parameter": 1.4, "slope_cm-1_per_GPa": 0.9, "kinetic_energy_and_motion": "Hf 75%, Ge 25%"}, {"frequency_cm-1": 112, "symmetry": "A1g", "allowed_in": "Raman", "gruneisen_parameter": 1.9, "slope_cm-1_per_GPa": 1.5, "kinetic_energy_and_motion": "Hf 88%"}, {"frequency_cm-1": 115, "symmetry": "Eu", "allowed_in": "infrared", "gruneisen_parameter": 2.4, "slope_cm-1_per_GPa": 1.9, "kinetic_energy_and_motion": "Cu 83%"}, {"frequency_cm-1": 155, "symmetry": "B2u", "allowed_in": "neither Raman nor infrared", "gruneisen_parameter": 2.5, "slope_cm-1_per_GPa": 2.6, "kinetic_energy_and_motion": "Cu 100%; stretches Cu–Ge"}, {"frequency_cm-1": 171, "symmetry": "Eu", "allowed_in": "infrared", "gruneisen_parameter": 2.33, "slope_cm-1_per_GPa": 2.7, "kinetic_energy_and_motion": "Cu 80%"}, {"frequency_cm-1": 175, "symmetry": "A2u", "allowed_in": "infrared", "gruneisen_parameter": 1.96, "slope_cm-1_per_GPa": 2.3, "kinetic_energy_and_motion": "Cu 55%, Hf 38%"}, {"frequency_cm-1": 209, "symmetry": "A1g", "allowed_in": "Raman", "gruneisen_parameter": 1.81, "slope_cm-1_per_GPa": 2.6, "kinetic_energy_and_motion": "Ge 88%; stretches Cu–Ge"}, {"frequency_cm-1": 225, "symmetry": "A2u", "allowed_in": "infrared", "gruneisen_parameter": 1.97, "slope_cm-1_per_GPa": 3.0, "kinetic_energy_and_motion": "Ge 70%, Cu 25%; stretches Cu–Ge"}, {"frequency_cm-1": 229, "symmetry": "Eg", "allowed_in": "Raman", "gruneisen_parameter": 1.66, "slope_cm-1_per_GPa": 2.6, "kinetic_energy_and_motion": "Ge 75%, Hf 25%"}, {"frequency_cm-1": 239, "symmetry": "Eu", "allowed_in": "infrared", "gruneisen_parameter": 1.86, "slope_cm-1_per_GPa": 3.0, "kinetic_energy_and_motion": "Ge 66%, Cu 18%, Hf 16%; stretches Cu–Ge"}], "bulk_modulus_GPa": 147, "percent_change_of_axes_for_1_percent_of_volume": {"a": 0.34, "c": 0.33}}, "ground_state": {"method": "r²SCAN", "program": "dft", "energy_above_hull_meV_per_atom": 0, "magnetic_order": "none"}, "notes_on_the_results": {"notes": ["If it's really a metal, free electrons largely hide the infrared lines.", "A separate calculation of its harmonic spectrum, by frozen waves, found no imaginary mode at its own wavevectors."]}, "run_times": {"this_property": ["r²SCAN relaxation in a fixed cell, 5 runs (6 atoms, 1,125 k-points): from 7 s (1 step) to 13 s (4 steps) on 16 vCPUs (AMD EPYC), summing to 55 s.", "r²SCAN DFPT Γ-point phonons with their ground state, 3 runs (6 atoms, 1,125 k-points): 9.6 to 10 min each on 16 vCPUs (AMD EPYC), summing to 29 min.", "Together these used 8.1 vCPU-hours."]}}